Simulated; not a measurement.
{"fragment": "HCl", "formula": "HCl", "face": "NiSi(010)", "about": "Part of a network of reactions for the thermal atomic layer deposition of NiSi on itself. The slab was cut from the crystal at rev-vdW-DF2's lattice (a = 5.156, b = 3.364, c = 5.600 Å), and is 6.7 Å thick, with its lowest 40% of atoms held and Ni and Si outermost. In rev-vdW-DF2 its surface energy is 16% above that of the lowest face that was tried, (111), at chemical potentials midway between those of the film's equilibria with its two neighbouring solids. In rev-vdW-DF2's tests of this slab with Cl, CO and an adatom, a finer k-mesh than the energies' moved an energy of adsorption by up to 0.01 eV (0.9%), a wider cell (where the site was the same) by 0.05 eV (3.9%), and more held layers by 0.03 eV (2.3%), where the percentages are of those energies' mean size. Large adsorbates in the wide cell also shift the top atoms sideways, by up to 0.5 Å, which those tests don't cover. ", "method": "Plane-wave PAW DFT. rev-vdW-DF2 made the structures and vibrations, from starts that learned potentials proposed, and r²SCAN+rVV10, optB88-vdW and RPBE are single points on those structures. optB88-vdW is close kin to rev-vdW-DF2, so their agreement shows little, and RPBE has no dispersion, so it binds large fragments too weakly. A star marks what is adsorbed. Each fragment is alone in its cell on a clean face, where a film that grows is crowded and rough. Energies are electronic, with no zero-point energy unless they say so. The slab is Ni40Si40, with its lowest 32 atoms held, in a cell of 1.16 nm² by 22.5 Å, with a dipole correction. Its k-mesh is 2×2 shifted for structures and 3×3 shifted for energies, which are extrapolated from a Gaussian smearing of 0.2 eV. Each energy had a search for lower electronic states. rev-vdW-DF2's also tested for a magnet, and the other methods have spin only where it found one. Free molecules and solids were relaxed in rev-vdW-DF2 too, in cells and meshes of their own, and each method has one cutoff for them and the slab. Atoms count as bonded within 1.22 times the sum of their covalent radii plus 0.1 Å, and hollows of different stacking aren't told apart. Wavenumbers are with the slab held still, so by the reduced mass the stretch of a bond to one of its atoms is too low, by up to about half where that atom is much the lighter.", "search": "The learned potential PET-MAD relaxed 32 starts, which were made by docking it at random sites. It then tried 16 changes to the lowest. Another learned potential relaxed 48 more starts. DFT relaxed 5 of the proposed structures.", "known_errors": ["Against 9 binding energies of H, O and small molecules on Ru, Rh and Ir, derived from measurements, the mean absolute error was 0.33 eV (29% of the mean size) in rev-vdW-DF2, 0.49 (43%) in r²SCAN+rVV10, 0.33 (29%) in optB88-vdW and 0.29 (25%) in RPBE. In rev-vdW-DF2, all of them were too strong. RPBE's error is mostly that of NH₃ and two alkanes, which it binds too weakly or not at all. In rev-vdW-DF2, 7 differences between them of over 0.2 eV (0.61 on average) were 25% off, and 100% had the right sign. So rev-vdW-DF2 missed our pass mark (0.2 eV and 25%, with differences under 50% off and 85% right in sign). Trends between faces are barely tested. No measured case had a halogen, a precursor or a large ligand, or was on Mo or a compound.", "A random 75 early fragments were searched again, about three times as hard and from another seed. In rev-vdW-DF2 that found a state over 0.1 eV lower (3% of a mean formation energy) in 6 of them, by at most 0.8 eV. The larger ones among them had had about 50 to 65 starts on PET-MAD, where later ones have 112."], "first_starts_that_became_something_else_on_PET-MAD": {"Cl* + H*": 15}, "adsorption_energy_eV": {"reaction": "HCl(g) → HCl*", "rev-vdW-DF2": -0.23, "r²SCAN+rVV10": -0.28, "optB88-vdW": -0.26, "RPBE": 0.13, "range": "0.41 eV, 182% of their mean size (0.05 eV without RPBE)", "signs": "differ, but only by RPBE's"}, "desorption": {"about": "Whole, by detailed balance with an ideal gas, assuming that every collision sticks with no barrier, on 15 sites a nm². It may react sooner. The adsorbate's atoms vibrate harmonically on a rigid slab, with imaginary modes and those under 50 cm⁻¹ raised to that, which understates the entropy of what is loosely bound.", "°C": [200, 300, 400], "rev-vdW-DF2_zero_point_change_on_adsorbing_eV": 0.01, "free_energy_of_adsorption_at_10_Pa_eV": {"rev-vdW-DF2": [0.71, 0.9, 1.09], "r²SCAN+rVV10": [0.66, 0.85, 1.04], "optB88-vdW": [0.69, 0.88, 1.07]}, "log10_rate_constant_per_s": {"rev-vdW-DF2": [11.7, 12.0, 12.2], "r²SCAN+rVV10": [11.2, 11.6, 11.9], "optB88-vdW": [11.5, 11.8, 12.1], "range": [0.5, 0.4, 0.3]}, "unbound_at_this_structure_or_too_weakly_bound_for_a_rate_in": ["RPBE"]}, "in_rev-vdW-DF2": {"bonded": "no bond to the slab", "bonds_to_the_slab_Å": "none, and the nearest contact is 2.51 Å", "own_bonds_Å": {"Cl1–H2": 1.32}, "bader_charge_e": -0.06, "bader_charges_e": {"Cl1": -0.33, "H2": 0.27}, "work_function_eV": {"clean": 5.01, "with_it": 5.04}, "largest_move_of_a_slab_atom_Å": 0.09, "wavenumbers_cm-1": "44 47 62 211 318 2362", "poses_and_their_eV_above_it_on_the_structures_mesh": [["no bond to the slab", 0.0], ["no bond to the slab", 0.05]], "structure_Å": "Cl1 0.00 0.00 2.66; H2 0.10 1.11 1.94"}, "run_times": ["a search for a fragment's poses with the learned potential PET-MAD (82 atoms): 170 s on 16 vCPUs (AMD EPYC).", "relaxations with a learned potential, and not DFT (82 atoms): 5 s on one shared H100.", "rev-vdW-DF2 relaxation of a slab, 6 runs (80 to 82 atoms): 40 to 277 s each on 16 vCPUs (AMD EPYC, Intel Xeon).", "rev-vdW-DF2 single point on a slab, with a search for lower electronic states, 3 runs (80 to 82 atoms): 25 to 307 s each on 16 vCPUs (AMD EPYC, Intel Xeon).", "r²SCAN+rVV10 single point on a slab, with a search for lower electronic states, 2 runs (80 to 82 atoms): 164 to 243 s each on 16 vCPUs (AMD EPYC, Intel Xeon).", "optB88-vdW single point on a slab, with a search for lower electronic states, 2 runs (80 to 82 atoms): 48 to 84 s each on 16 vCPUs (Intel Xeon).", "RPBE single point on a slab, with a search for lower electronic states, 2 runs (80 to 82 atoms): 28 to 61 s each on 16 vCPUs (AMD EPYC, Intel Xeon).", "rev-vdW-DF2 force constants of an adsorbate by finite differences in the DFT code (82 atoms): 147 s on 16 vCPUs (AMD EPYC)."]}